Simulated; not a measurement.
{"formula": "RbZrP2Se7", "space_group": "C2", "property": "Bader charges", "method": {"name": "r²SCAN+rVV10, with Bader's analysis of the density", "program": "our DFT code", "known_error": "In our tests on over 100 crystals, our DFT code's and VASP's mean charges of an element differed by 0.01 e in the median, and by about 0.3 e at most, in perchlorates, where our DFT code's match a calculation with all the electrons."}, "notes": ["Sites are numbered by element in the order of the structure's list, and are given only where an element's atoms differ by 0.05 e or more.", "A Bader charge is not an oxidation state: in a salt it's usually smaller, and in an alloy it also counts how the atoms share the space.", "Our own script averages the atoms' charges, and gives any maximum of the density on a bond between two like atoms of a non-metal or metalloid to those atoms.", "Electrons between the atoms, as in an electride, count as an atom's unless the density has a maximum there."], "caution": "The crystal's structure or ground state is in some doubt; see the notes after the results.", "values": {"mean_charges_e": {"Rb": 0.86, "Zr": 1.92, "P": 0.49, "Se": -0.54}, "charges_of_unlike_sites_e": {"Se1": -0.32, "Se2": -0.58, "Se3": -0.57, "Se4": -0.57}, "mean_basin_volumes_Å3": {"Rb": 30.7, "Zr": 14.4, "P": 15.4, "Se": 34.1}}, "structure": {"cell": {"a": 9.366, "b": 10.244, "c": 6.683, "beta": 99.49}, "sites": [["Rb", "2a", 0, 0, 0], ["Zr", "2b", 0, 0.621, 0.5], ["P", "4c", 0.1909, 0.2631, 0.5897], ["Se", "2b", 0, 0.1181, 0.5], ["Se", "4c", 0.1209, 0.4338, 0.7551], ["Se", "4c", 0.1504, 0.653, 0.1922], ["Se", "4c", 0.2083, 0.7875, 0.6842]], "relaxed_in": "r²SCAN+rVV10", "starting_structure": "a calculated one from the Open Quantum Materials Database"}, "ground_state": {"method": "r²SCAN+rVV10", "program": "our DFT code", "energy_above_hull_meV_per_atom": 74, "magnetic_order": "antiferromagnetic"}, "notes_on_the_results": {"notes": ["The remaining notes are on the crystal's structure and ground state.", "Only some starts reach its moments, and DFT often gives such a metal moments that the real one lacks, so this one's may not be real.", "The ground state's bands, in r²SCAN+rVV10, touch or overlap only slightly, and that functional can close a real gap."]}, "run_times": {"this_property": ["Our DFT code, r²SCAN+rVV10 single point with Bader charges (22 atoms, 144 k-points, spin-polarised): 4.6 min on 16 vCPUs (Intel Xeon)."]}}